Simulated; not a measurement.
{"formula": "Tl2MgNpSe4", "space_group": "P2/m", "property": "altermagnetism and spin splitting", "method": {"name": "r²SCAN+rVV10", "program": "dft", "known_error": "Its classing of a given order agreed with a second analysis for all 137 antiferromagnets in our tests, so it is as sure as the calculated order and structure."}, "notes": ["The values leave out spin–orbit coupling.", "The remaining notes are on the crystal's structure and ground state.", "A partly filled 5f shell has several states in r²SCAN, and a calculation can end in one that is up to 0.1 eV per atom above the lowest, with another gap and another ranking of the magnetic orders.", "The moments on neptunium are the spins alone, without the orbital moment, which opposes the spin and is usually as large or larger. The real moments on neptunium, and their order, may be quite different, or they may vanish.", "r²SCAN puts the filled 5f levels of neptunium too high and the empty ones too low, so the real gap may be much wider than r²SCAN's.", "r²SCAN+rVV10 can choose the wrong magnetic order, or give one to a crystal that really has none."], "structure": {"cell": {"a": 6.928, "b": 4.116, "c": 8.049, "beta": 107.12}, "sites": [["Tl", "1a", 0, 0, 0], ["Tl", "1e", 0.5, 0.5, 0], ["Mg", "1f", 0, 0.5, 0.5], ["Np", "1g", 0.5, 0, 0.5], ["Se", "2m", 0.23, 0, 0.6969], ["Se", "2n", 0.261, 0.5, 0.2942]], "relaxed_in": "r²SCAN+rVV10", "starting_structure": "a calculated one from the Alexandria database"}, "values": {"is_altermagnet": false, "largest_spin_moment_within_a_sphere_μB": 3.07}, "ground_state": {"method": "r²SCAN+rVV10", "program": "dft", "energy_above_hull_meV_per_atom": 19, "magnetic_order": "antiferromagnetic"}, "notes_on_the_results": {"notes": ["In the calculated order, spins are opposed in all of the Np–Np pairs at 4.12 Å. The real crystal's pattern can be another.", "It isn't an altermagnet, since a translation takes one spin's atoms to the other's, which makes the two spins' bands the same at every k-point. None of the orders that were searched is one."]}}